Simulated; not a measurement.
{"formula": "IrAs3", "space_group": "Im-3", "property": "electronic permittivity and Born charges", "method": {"name": "HSE06 perturbation theory, with the ions held, on the structure from r²SCAN", "program": "dft", "known_error": "In our tests of HSE06 on 19 crystals without moments, the electronic permittivity was typically 2% from the measured one, and at worst 35% too low."}, "notes": ["The structure's stability wasn't tested in HSE06.", "The values leave out spin–orbit coupling."], "caution": "Some of these results are doubtful; see the notes after them.", "structure": {"cell": {"a": 8.514}, "sites": [["Ir", "8c", 0.25, 0.25, 0.25], ["As", "24g", 0, 0.1451, 0.3479]], "relaxed_in": "r²SCAN", "starting_structure": "a measured one from the Crystallography Open Database"}, "values": {"electronic_permittivity": null, "refractive_index": null, "principal_refractive_indices": null, "birefringence": null, "reflectance_below_the_gap": null, "electronic_polarisability_Å3_per_formula_unit": null, "electronic_permittivity_tensor": null, "born_charges_e": null}, "ground_state": {"method": "r²SCAN", "program": "dft", "energy_above_hull_meV_per_atom": 0, "magnetic_order": "none"}, "notes_on_the_results": {"notes": ["The numbers that follow are only as calculated, and are too unsure to count as results. The response to a field didn't converge with the k-points of our usual mesh, and no finer one was run. The DFT code puts the error of ε∞ at 3.9.", "Electronic permittivity ε∞, with the ions held: 14.96. Well below the gap and above the vibrations, the mean gives a refractive index of 3.868.", "Born charges in e, as means over directions: Ir −4.97, As +1.66 (principal values +0.94, +1.66 and +2.37).", "Where the gap without exact exchange is narrow or closed, as it is here, HSE06's electronic permittivity can be far off.", "The remaining notes are on the crystal's structure and ground state.", "In r²SCAN, a gap as narrow as this crystal's is often half the real one, or less."]}, "run_times": {"this_property": ["HSE06 single point (16 atoms, 3×3×3 k-mesh): 21 s on 16 vCPUs (AMD EPYC).", "HSE06 DFPT permittivity and Born charges with their ground state (16 atoms, 3×3×3 k-mesh, 8×8×8 k-mesh for the field's response in a reduced basis, 2×2×2 k-mesh for the exact exchange in that response): 13 min on 32 vCPUs (AMD EPYC).", "Together these used 7.3 vCPU-hours."]}}